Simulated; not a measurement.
{"formula": "InZrSeS", "space_group": "R3m", "property": "electric field gradients and quadrupole couplings", "method": {"name": "r²SCAN", "program": "dft", "known_error": "In our tests on 74 crystals, 83 quadrupole couplings of various elements lay typically 10% from the measured ones, and within 25% four times in five, though small ones can be far off."}, "notes": ["The gradients are for atoms at rest. Vzz is the tensor's principal value of largest size. A coupling is the size of eQVzz/h, for the isotope's tabulated quadrupole moment Q (Stone, IAEA, INDC(NDS)-0833, 2021).", "Spin–orbit coupling is left out, which can move the gradients at and beside In. In our tests it moved some heavy elements' by next to nothing, and Bi's in Bi₂Se₃ by over half."], "caution": "Some of these results are doubtful; see the notes after them.", "structure": {"cell": {"a": 3.658, "c": 25.557}, "sites": [["In", "3a", 0, 0, 0], ["Zr", "3a", 0, 0, 0.1583], ["Se", "3a", 0, 0, 0.557], ["S", "3a", 0, 0, 0.7664]], "relaxed_in": "r²SCAN", "starting_structure": "a calculated one from the Alexandria database"}, "values": {"sites": {"In": {"Vzz_1e21_V_per_m2": 10.0, "asymmetry": 0.0, "Vzz_axis": "along c", "isotope": "115In", "quadrupole_coupling_size_MHz": 187, "highest_NQR_line_MHz": 31.2}, "Zr": {"Vzz_1e21_V_per_m2": -2.41, "asymmetry": 0.0, "isotope": "91Zr", "quadrupole_coupling_size_MHz": 10.3, "highest_NQR_line_MHz": 3.08}, "Se": {"Vzz_1e21_V_per_m2": 3.81, "asymmetry": 0.0}, "S": {"Vzz_1e21_V_per_m2": 1.94, "asymmetry": 0.0, "isotope": "33S", "quadrupole_coupling_size_MHz": 3.26, "highest_NQR_line_MHz": 1.63}}}, "ground_state": {"method": "r²SCAN", "program": "dft", "energy_above_hull_meV_per_atom": 80, "magnetic_order": "none"}, "notes_on_the_results": {"notes": ["By Löwdin's projections, In's p orbital along the axis of Vzz holds 0.29 electrons, and the two across it 0.46 each on average. These counts move charge from anions to cations, so they compare only between sites with like neighbours, and to about 0.03 electron. In our tests an imbalance of under 0.2 electron followed the gradient poorly.", "At Zr, Se and S, a coarser mesh of k-points may change the gradient by up to a quarter, or by 0.04 × 10²¹ V/m² where it is small."]}, "run_times": {"this_property": ["r²SCAN single point with electric field gradients, 2 runs (4 atoms): 10 s (5,324 k-points) and 20 s (12,250 k-points) on 16 vCPUs (AMD EPYC).", "r²SCAN single point (4 atoms, 2,700 k-points): 39 s on 4 vCPUs (AMD EPYC).", "Together these used 11 vCPU-minutes."]}}